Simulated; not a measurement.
{"formula": "ZnIrAsO6", "space_group": "P-31c", "property": "Bader charges", "method": {"name": "r²SCAN, with Bader's analysis of the density", "program": "our DFT code", "known_error": "In our tests on over 100 crystals, our DFT code's and VASP's mean charges of an element differed by 0.01 e in the median, and by about 0.3 e at most, in perchlorates, where our DFT code's match a calculation with all the electrons."}, "notes": ["A Bader charge is not an oxidation state: in a salt it's usually smaller, and in an alloy it also counts how the atoms share the space.", "Our own script averages the atoms' charges, and gives any maximum of the density on a bond between two like atoms of a non-metal or metalloid to those atoms.", "Electrons between the atoms, as in an electride, count as an atom's unless the density has a maximum there.", "The values leave out spin–orbit coupling.", "The remaining notes are on the crystal's structure and ground state.", "Without a U, r²SCAN can turn an insulating oxide or halide with moments into a metal.", "The magnetic orders were compared without spin–orbit coupling, which is strong on Ir, and can change which is lowest.", "r²SCAN can give a metal moments that are too large, or that the real one lacks, and can choose the wrong order."], "caution": "The crystal's structure or ground state is in some doubt; see the notes after the results.", "values": {"mean_charges_e": {"Zn": 1.46, "Ir": 2.03, "As": 2.8, "O": -1.05}, "mean_basin_volumes_Å3": {"Zn": 9.1, "Ir": 11.4, "As": 6.0, "O": 11.3}}, "structure": {"cell": {"a": 4.982, "c": 8.78}, "sites": [["Zn", "2b", 0, 0, 0], ["Ir", "2c", "1/3", "2/3", 0.25], ["As", "2d", "2/3", "1/3", 0.25], ["O", "12i", 0.0166, 0.3628, 0.6351]], "relaxed_in": "r²SCAN", "starting_structure": "a calculated one from the Alexandria database"}, "ground_state": {"method": "r²SCAN", "program": "our DFT code", "energy_above_hull_meV_per_atom": 70, "magnetic_order": "antiferromagnetic"}, "notes_on_the_results": {"notes": ["The remaining notes are on the crystal's structure and ground state.", "The Ir ions lie on a symmetry axis and, by a rough count from the net moment, may have their d level partly filled, and no run started from a Jahn–Teller distortion that alternates from ion to ion. So r²SCAN could have missed a gap that needs such a distortion, or an order of the orbitals or charges.", "Spin–orbit coupling takes the ground state's density of states at the Fermi level from 0.09 to 0.12 per eV per atom.", "By the formula's charges, its Ir has four 5d electrons, and in an octahedron spin–orbit coupling usually leaves such an ion with no moment (J = 0). So the real crystal may well have no moments on Ir, and no order of them. In our tests K₂OsBr₆ and Ba₂YIrO₆ kept their moments even with the coupling, though both are really non-magnetic (Warzanowski et al., doi:10.1103/PhysRevB.108.125120, 2023; and Hammerath et al., arXiv:1707.06027, 2017)."]}, "run_times": {"this_property": ["Our DFT code, r²SCAN single point with Bader charges (18 atoms, 384 k-points, spin-polarised): 32 s on 16 vCPUs (AMD EPYC)."]}}